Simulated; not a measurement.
{"formula": "LaAg7Zn5", "space_group": "Imm2", "property": "Bader charges", "method": {"name": "r²SCAN, with Bader's analysis of the density", "program": "our DFT code", "known_error": "In our tests on over 100 crystals, our DFT code's and VASP's mean charges of an element differed by 0.01 e in the median, and by about 0.3 e at most, in perchlorates, where our DFT code's match a calculation with all the electrons."}, "notes": ["Sites are numbered by element in the order of the structure's list, and are given only where an element's atoms differ by 0.05 e or more.", "A Bader charge is not an oxidation state: in a salt it's usually smaller, and in an alloy it also counts how the atoms share the space.", "Our own script averages the atoms' charges, and gives any maximum of the density on a bond between two like atoms of a non-metal or metalloid to those atoms.", "Electrons between the atoms, as in an electride, count as an atom's unless the density has a maximum there."], "structure": {"cell": {"a": 5.162, "b": 9.366, "c": 9.387}, "sites": [["La", "2a", 0, 0, 0], ["Ag", "2a", 0, 0, 0.3473], ["Ag", "2a", 0, 0, 0.6474], ["Ag", "2b", 0, 0.5, 0.28], ["Ag", "4d", 0, 0.2854, 0.5058], ["Ag", "4d", 0, 0.3514, 0.0015], ["Zn", "2b", 0, 0.5, 0.7295], ["Zn", "8e", 0.2502, 0.2527, 0.7539]], "relaxed_in": "r²SCAN", "starting_structure": "a calculated one from the Alexandria database"}, "values": {"mean_charges_e": {"La": 1.55, "Ag": -0.27, "Zn": 0.07}, "charges_of_unlike_sites_e": {"Ag1": -0.27, "Ag2": -0.17, "Ag3": -0.33, "Ag4": -0.36, "Ag5": -0.21, "Zn1": 0.03, "Zn2": 0.08}, "mean_basin_volumes_Å3": {"La": 21.9, "Ag": 19.0, "Zn": 14.5}}, "ground_state": {"method": "r²SCAN", "program": "our DFT code", "energy_above_hull_meV_per_atom": 5, "magnetic_order": "none"}, "run_times": {"this_property": ["Our DFT code, r²SCAN single point with Bader charges (13 atoms, 384 k-points): 28 s on 16 vCPUs (AMD EPYC)."]}}